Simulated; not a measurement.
{"formula": "Ti3Ta2Rh", "space_group": "Cmmm", "property": "Bader charges", "method": {"name": "r²SCAN, with Bader's analysis of the density", "program": "our DFT code", "known_error": "In our tests on over 100 crystals, our DFT code's and VASP's mean charges of an element differed by 0.01 e in the median, and by about 0.3 e at most, in perchlorates, where our DFT code's match a calculation with all the electrons."}, "notes": ["Sites are numbered by element in the order of the structure's list, and are given only where an element's atoms differ by 0.05 e or more.", "A Bader charge is not an oxidation state: in a salt it's usually smaller, and in an alloy it also counts how the atoms share the space.", "Our own script averages the atoms' charges, and gives any maximum of the density on a bond between two like atoms of a non-metal or metalloid to those atoms.", "Electrons between the atoms, as in an electride, count as an atom's unless the density has a maximum there.", "The values leave out spin–orbit coupling."], "caution": "The crystal's structure or ground state is in some doubt; see the notes after the results.", "structure": {"cell": {"a": 4.474, "b": 13.313, "c": 6.603}, "sites": [["Ti", "4k", 0, 0, 0.2669], ["Ti", "8n", 0, 0.3297, 0.2661], ["Ta", "2b", 0.5, 0, 0], ["Ta", "2c", 0.5, 0, 0.5], ["Ta", "4i", 0, 0.1671, 0], ["Rh", "4j", 0, 0.1678, 0.5]], "relaxed_in": "r²SCAN", "starting_structure": "a calculated one from the Alexandria database"}, "values": {"mean_charges_e": {"Ti": 1.08, "Ta": -0.75, "Rh": -1.75}, "charges_of_unlike_sites_e": {"Ti1": 1.03, "Ti2": 1.11, "Ta1": -0.83, "Ta2": -0.59, "Ta3": -0.78}, "mean_basin_volumes_Å3": {"Ti": 10.8, "Ta": 22.0, "Rh": 21.7}}, "ground_state": {"method": "r²SCAN", "program": "our DFT code", "energy_above_hull_meV_per_atom": 95, "magnetic_order": "antiferromagnetic", "kind_of_order_is_decided_in_this_method": false}, "notes_on_the_results": {"notes": ["The remaining notes are on the crystal's structure and ground state.", "The magnetic order is undecided, since the lowest states are too close to rank with confidence. DFT often gives a metal weak moments that the real one lacks, so this one's may not be real."]}, "run_times": {"this_property": ["Our DFT code, r²SCAN single point with Bader charges (24 atoms, 288 k-points, spin-polarised): 92 s on 16 vCPUs (AMD EPYC)."]}}